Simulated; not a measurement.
{"formula": "In8GaBi6", "space_group": "R-3", "property": "orbital make-up of the electronic states", "method": {"name": "r²SCAN+rVV10, with Löwdin's projections of the states", "program": "our DFT code", "known_error": "In our tests on 61 crystals, our DFT code and VASP agreed within 0.05 eV on a centre and 1 point on a share nine times in ten, but another choice of orbitals often changes a share by 10 to 60% of itself, and typically moves a centre by 0.1 eV, or by 0.3 for an early metal's d and 0.7 for a metal's p."}, "notes": ["Our DFT code projects the states on free atoms' orbitals, made orthogonal by Löwdin's method, and our own script averages over energy, so counts and shares are approximate.", "A shell's centre is the mean energy of the middle 80% of its filled states, over all its element's atoms, and its marks are the means around their 10% and 90% points. Its count includes its share of the bonds, so a formally empty shell has one too.", "Energies are from the Fermi level, and states are counted down to −17 eV. A shell may have gaps between its marks, so its centre is a mean and needn't be a level. Weight in a distant band can pull a mark far out, and the centre too.", "Densities of states are of both spins, and are converged to about 5%, except beside narrow peaks and in dips. Those at the Fermi level are averaged over about 0.1 eV, so beside a steep edge they take in its tail.", "The rest of the states lies in shells that aren't named, such as most elements' outer s, or in no orbital, as between the atoms.", "These states are calculated without spin–orbit coupling, which would split Bi 6p and In 5p."], "values": {"filled_shells": {"In 5s": {"electrons_per_atom": 1.4, "centre_eV": -4.71, "lower_mark_eV": -7.7, "upper_mark_eV": -0.9}, "In 5p": {"electrons_per_atom": 1.6, "centre_eV": null, "lower_mark_eV": null, "upper_mark_eV": -0.8}, "Ga 4s": {"electrons_per_atom": 1.6, "centre_eV": -5.12, "lower_mark_eV": -7.6, "upper_mark_eV": -1.1}, "Ga 4p": {"electrons_per_atom": 1.6, "centre_eV": null, "lower_mark_eV": null, "upper_mark_eV": -0.6}, "Bi 6s": {"electrons_per_atom": 1.7, "centre_eV": -10.89, "lower_mark_eV": -12.0, "upper_mark_eV": -5.3}, "Bi 6p": {"electrons_per_atom": 3.2, "centre_eV": -2.97, "lower_mark_eV": -6.2, "upper_mark_eV": -0.9}}, "states_at_the_fermi_level_per_eV_per_atom": 0.33, "mean_states_per_eV_per_atom_in_ranges_from_the_fermi_level": {"−1.5 to 0 eV": 0.46, "−0.3 to 0 eV": 0.36, "0 to 0.3 eV": 0.39, "0 to 1.5 eV": 0.43}, "shares_at_the_fermi_level_percent": {"In 5p": 31, "Bi 6p": 27, "In 5s": 26, "Ga 4p": 6, "Bi 6s": 6, "Ga 4s": 1, "the rest": 3}, "states_at_the_fermi_level_per_eV_per_atom_of_its_element": {"In 5s": 0.16, "In 5p": 0.19, "Ga 4s": 0.069, "Ga 4p": 0.31, "Bi 6s": 0.049, "Bi 6p": 0.22}}, "structure": {"cell": {"a": 8.544, "c": 22.305}, "sites": [["In", "6c", 0, 0, 0.332], ["In", "18f", 0.0044, 0.3457, 0.877], ["Ga", "3a", 0, 0, 0], ["Bi", "18f", 0.0033, 0.3225, 0.0692]], "relaxed_in": "r²SCAN+rVV10", "starting_structure": "a calculated one from the Alexandria database"}, "ground_state": {"method": "r²SCAN+rVV10", "program": "our DFT code", "energy_above_hull_meV_per_atom": 82, "magnetic_order": "none"}, "notes_on_the_results": {"notes": ["Part of In 5p lies far down, among the s bands, which pull its lower mark down to −11.3 eV, and can pull its centre too, which comes out at −3.81 eV, so neither is given as a value.", "Part of Ga 4p lies far down, among the s bands, which pull its lower mark down to −11.4 eV, and can pull its centre too, which comes out at −3.64 eV, so neither is given as a value.", "Within 1.5 eV of the Fermi level the density of states, per eV and atom and averaged over about 0.1 eV, is highest (0.73) at −1.40 eV. Within 1.5 eV of the Fermi level it is lowest (0.31) at −0.55 eV.", "The remaining notes are on the crystal's structure and ground state.", "Spin–orbit coupling takes the ground state's density of states at the Fermi level from 0.33 to 0.41 per eV per atom."]}, "run_times": {"this_property": ["Our DFT code, r²SCAN+rVV10 single point with density of states (15 atoms, 5×5×5 k-mesh, 10×10×10 k-mesh for the density of states): 82 s on 16 vCPUs (Intel Xeon)."]}}